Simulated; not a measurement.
{"formula": "Ca3Pd2Ag", "space_group": "Cmmm", "property": "Bader charges", "method": {"name": "r²SCAN, with Bader's analysis of the density", "program": "our DFT code", "known_error": "In our tests on over 100 crystals, our DFT code's and VASP's mean charges of an element differed by 0.01 e in the median, and by about 0.3 e at most, in perchlorates, where our DFT code's match a calculation with all the electrons."}, "notes": ["A Bader charge is not an oxidation state: in a salt it's usually smaller, and in an alloy it also counts how the atoms share the space.", "Our own script averages the atoms' charges, and gives any maximum of the density on a bond between two like atoms of a non-metal or metalloid to those atoms.", "Electrons between the atoms, as in an electride, count as an atom's unless the density has a maximum there."], "values": {"mean_charges_e": {"Ca": 1.34, "Pd": -1.46, "Ag": -1.09}, "mean_basin_volumes_Å3": {"Ca": 14.0, "Pd": 31.5, "Ag": 30.7}}, "structure": {"cell": {"a": 5.052, "b": 15.083, "c": 3.565}, "sites": [["Ca", "2a", 0, 0, 0], ["Ca", "4i", 0, 0.3264, 0], ["Pd", "4j", 0, 0.1626, 0.5], ["Ag", "2c", 0.5, 0, 0.5]], "relaxed_in": "r²SCAN", "starting_structure": "a calculated one from the Alexandria database"}, "ground_state": {"method": "r²SCAN", "program": "our DFT code", "energy_above_hull_meV_per_atom": 23, "magnetic_order": "none"}, "run_times": {"this_property": ["Our DFT code, r²SCAN single point with Bader charges (6 atoms, 640 k-points): 28 s on 4 vCPUs (Intel Xeon)."]}}